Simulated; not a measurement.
{"formula": "K6Si2O7", "space_group": "P2_1/c", "property": "point defect", "of": {"defect": "Al on Si's site"}, "method": {"name": "HSE06 supercell at one k-point, with the atoms held where r²SCAN left them after a search in PBEsol, and corrected for its size", "program": "VASP 6.6.1, with our DFT code for the band gap and the permittivities, and pydefect 0.10.1 for the correction", "known_error": "Only two deep acceptors' levels were checked, which were 0.06 and 0.13 eV deeper than measured; it binds localised holes less deeply than our study in r²SCAN, by up to 2 eV in the widest gaps."}, "notes": ["Charges from +1 to −1 were calculated, in a supercell of 60 atoms whose images lie 10.9 Å apart. There, at one mean-value k-point, away from Γ, VASP relaxed eleven defect structures with PBEsol, and then, with r²SCAN, the best at each charge that the defect held. A relaxation stops, often at its first step in the second functional, once it is predicted to gain under 4 meV more in the first or 8 meV in the second, and that gain is counted. One that runs out of steps may have up to 50 meV left. The size correction (after Kumagai and Oba) uses a static permittivity of 6.3 to 7.8 by axis.", "Only the nearest neighbours are listed, so longer bonds may be left out.", "The remaining notes are on the crystal's structure and ground state.", "The gap in r²SCAN is typically 20 to 30% too narrow, by our tests."], "caution": "Some of these results are doubtful; see the notes after them.", "structure": {"cell": {"a": 6.436, "b": 8.87, "c": 10.855, "beta": 124.88}, "sites": [["K", "4e", 0.1028, 0.2179, 0.2224], ["K", "4e", 0.2931, 0.5262, 0.0454], ["K", "4e", 0.4708, 0.149, 0.0857], ["Si", "4e", 0.174, 0.636, 0.6263], ["O", "2a", 0, 0, 0], ["O", "4e", 0.0054, 0.2147, 0.4346], ["O", "4e", 0.2391, 0.5818, 0.7878], ["O", "4e", 0.4279, 0.6589, 0.6287]], "relaxed_in": "r²SCAN", "starting_structure": "a measured one from the Crystallography Open Database"}, "values": {"host_band_gap_eV": 5.25, "stable_charges": [0, -1], "further_charges_may_be_stable": true, "transition_levels": [{"charges": "0/-1", "above_valence_band_eV": 1.47, "below_conduction_band_eV": 3.79}]}, "ground_state": {"method": "r²SCAN", "program": "our DFT code", "energy_above_hull_meV_per_atom": 0, "magnetic_order": "none"}, "notes_on_the_results": {"notes": ["VASP then ran HSE06 on two of the defect's structures and on the perfect cell, with the atoms held. Those are the states that were stable in r²SCAN or might become so, and the hybrid hasn't tested any other charge. The valence-band top is the perfect cell's highest level, moved by r²SCAN's step from its k-point to the true top, and the gap of 5.3 eV is HSE06's by our DFT code.", "As the Fermi level rises through the gap, the defect's charge goes from 0 to −1. (0/−1) lies 1.47 eV above the valence-band top and 3.79 eV below the conduction-band bottom. No positive state was found to be stable in the gap (but no starting structure put a second hole into the first one's distortion).", "Counting from the valence-band top, the study from r²SCAN's energies, in the same gap, has (0/−1) at 2.30 eV. That study's energy at a charge of 0 isn't plain r²SCAN's, whose self-interaction tends to spread a carrier. The trapped hole's energy is taken from its orbital, as calculated in the same structure without that carrier.", "At a charge of −1, it has 4 O at 1.74 to 1.80 Å, where Si had 4 O at 1.62 to 1.68 Å. At a charge of 0, with one unpaired electron and 92% of the atoms' spin on two O, it has 4 O at 1.72 to 1.76 Å, where Si had 4 O at 1.62 to 1.68 Å.", "With self-interaction taken out, the study in r²SCAN traps a hole 2.30 eV from the valence-band top, at a charge of 0. Methods can differ by half an eV or more on such a carrier, even on one structure.", "HSE06 often makes so wide a gap too narrow, by a few tenths of an eV or, in the widest, by over 2 eV, so levels may lie further from one edge or both than is given, and one just inside the true gap may be missed."]}, "run_times": {"this_property": ["Our DFT code, r²SCAN single point (30 atoms, 24 k-points): 13 s on 4 vCPUs (AMD EPYC).", "Our DFT code, HSE06 single point (30 atoms, 12 k-points): 91 s on 16 vCPUs (AMD EPYC).", "Our DFT code, r²SCAN single point with band energies (30 atoms, 40 k-points, bands at 4 k-points): 10 s on 16 vCPUs (AMD EPYC).", "Our DFT code, r²SCAN DFPT Γ-point phonons, permittivity and Born charges with their ground state (30 atoms, 24 k-points, further k-points of its own for the field's response): 84 s on 16 vCPUs (AMD EPYC).", "pydefect, finite-size charge corrections, 18 runs: 2 to 3 s each on 4 vCPUs, summing to 39 s.", "Its runs, timed or not, include those on the perfect crystal, and the semilocal search for the defect's structures."]}}